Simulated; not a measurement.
{"material": "amorphous Ge₃₅Sb₇Te₅₈", "family": "chalcogenide glasses", "design": {"Ge": 35, "As": 0, "Sb": 7, "Si": 0, "Ga": 0, "chalcogens": {"Te": 100}}, "nominal_atomic_percent": {"Ge": 35, "Sb": 7, "Te": 58.0}, "method": "A learned potential (a NEP fitted to r²SCAN-D3) cooled 16 melts of about 400 atoms from 1400 K at 0.5 K/ps in LAMMPS. The melts were cooled under 0.1 GPa, which was then released. The densities and neighbours are the potential's, at 300 K, over the 10 that stayed amorphous. The mean coordination counts an atom's neighbours, which lie within 1.18 times the sum of the covalent radii. The neighbours are counted in the same way. The rest are means over small cells, which the potential quenched faster. r²SCAN-D3 in the DFT code relaxed the atoms without spin, in a cell whose volume the potential had set, and HSE06 was run on the result. A gap lies between a cell's highest filled and lowest empty levels at Γ. The gap without tail states leaves about four orbitals per hundred atoms out of each band. The formation energy is from the elements' crystals, with no correction. The quench is many orders of magnitude faster than any real melt's, and the glass has no hydrogen or pores, so a deposited film may be denser or lighter. This composition may crystallise or unmix when it is really melted. In tests r²SCAN-D3 lowered the potential's resting cells by 20 to 75 meV/atom, so the potential's structures are approximate.", "check_against_measurements": {"summary": "This method's density was compared with 44 bulk chalcogenide glasses. It was 5% low on average and 12% low at worst, and a change between any two was off by 4.4% (root mean square). Between like glasses of one series it did no better than keeping the volume of an atom constant. The error follows the composition, for a reason that is unchecked. Ge–As–Se glasses with at most 25% Ge and at least 60% Se were 6 to 10% too light and GeS₂ 12%, while selenides with 33 to 40% Ge were within 2%, glasses with Ga within about 3%, and tellurides 0 to 5% too light. The number density is the same quantity over the known mean mass, so it has the same errors. No deposited film was compared, and nor was any gap, formation energy or coordination number.", "properties": {"density": {"bar": "met", "least_change_taken_as_resolved": "13%"}, "number density": {"bar": "met", "least_change_taken_as_resolved": "13%"}}}, "density_g_per_cm3": {"mean": 5.611, "standard_error": 0.025}, "atoms_per_nm3": {"mean": 31.303, "standard_error": 0.137}, "mean_coordination": {"mean": 3.067, "standard_error": 0.026}, "formation_energy_ev_per_atom": {"mean": 0.033, "standard_error": 0.003}, "r2scan_gap_ev": {"mean": 0.31, "standard_error": 0.046}, "r2scan_gap_without_tail_states_ev": {"mean": 0.83, "standard_error": 0.043}, "hse06_gap_ev": {"mean": 0.468, "standard_error": 0.058}, "hse06_gap_without_tail_states_ev": {"mean": 1.079, "standard_error": 0.057}, "each_glass_density_g_per_cm3": [5.675, 5.428, 5.622, 5.585, 5.599, 5.73, 5.601, 5.635, 5.601, 5.637], "neighbours": {"Ge": {"Ge": {"number": 0.341, "distance_angstrom": 2.595}, "Sb": {"number": 0.024, "distance_angstrom": 2.792}, "Te": {"number": 3.35, "distance_angstrom": 2.773}}, "Sb": {"Ge": {"number": 0.121, "distance_angstrom": 2.792}, "Sb": {"number": 0.029, "distance_angstrom": 3.048}, "Te": {"number": 3.65, "distance_angstrom": 2.973}}, "Te": {"Ge": {"number": 2.022, "distance_angstrom": 2.773}, "Sb": {"number": 0.441, "distance_angstrom": 2.973}, "Te": {"number": 0.124, "distance_angstrom": 2.981}}}, "small_cells": {"asked": 6, "relaxed": 6, "with_hse06": 6, "whose_relaxation_ended_early": 0, "with_crystalline_order": 0}, "run_times": ["a learned potential's quench at 0.5 K/ps in LAMMPS, 4 melts to a run, 4 runs (400 atoms): 4,372 to 4,573 s each on 4 vCPUs (Intel Xeon).", "a learned potential's quench of 6 small cells in LAMMPS (81 atoms): 304 s on 4 vCPUs (AMD EPYC).", "r²SCAN-D3 relaxation, 6 runs (78 to 83 atoms): 127 to 529 s each on 16 vCPUs (AMD EPYC, Intel Xeon).", "r²SCAN-D3 single point, 6 runs (78 to 83 atoms): 9 to 21 s each on 16 vCPUs (AMD EPYC, Intel Xeon).", "HSE06 single point, 6 runs (78 to 83 atoms): 27 to 77 s each on 16 vCPUs (AMD EPYC, Intel Xeon)."]}